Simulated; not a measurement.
{"formula": "Ba2ScGaTe5", "space_group": "Cmc2_1", "property": "effective masses", "method": {"name": "r²SCAN+rVV10 without spin–orbit coupling or phonons, as the bare bands' conductivity masses, averaged over each edge's carriers at 300 K", "program": "The DFT code and BoltzTraP2 26.3.1", "known_error": "In our tests against HSE06 with spin–orbit coupling, r²SCAN's mean masses were 8% off for the electrons of 12 semiconductors and 13% off for the holes of nine, which were mostly too light."}, "notes": ["A carrier's mass is the harmonic mean over directions.", "The distance to the next band is the least at one k-point, among the states within 0.1 eV of the edge.", "Spin–orbit coupling on its heavy atoms can change the masses markedly.", "The remaining notes are on the crystal's structure and ground state.", "Without spin–orbit coupling, a narrow gap in r²SCAN+rVV10 of a compound of Sb, Te, Hg or Tl can be too wide as well as too narrow.", "With spin–orbit coupling a gap in r²SCAN+rVV10 is usually too narrow, so it needn't be nearer the real one than the gap without."], "structure": {"cell": {"a": 4.4, "b": 20.014, "c": 14.002}, "sites": [["Ba", "4a", 0, 0.1224, 0], ["Ba", "4a", 0, 0.1295, 0.3685], ["Sc", "4a", 0, 0.2066, 0.6647], ["Ga", "4a", 0, 0.4386, 0.2582], ["Te", "4a", 0, 0.0502, 0.6483], ["Te", "4a", 0, 0.2954, 0.0284], ["Te", "4a", 0, 0.3099, 0.3121], ["Te", "4a", 0, 0.348, 0.6825], ["Te", "4a", 0, 0.5011, 0.4187]], "relaxed_in": "r²SCAN+rVV10", "starting_structure": "a calculated one from the Alexandria database"}, "values": {"electron_mass_mₑ": 0.31, "electron_masses_by_direction_mₑ": {"along a": 0.16, "along c": 0.33, "along b": 2.3}, "electron_density_of_states_mass_mₑ": 0.41, "effective_density_of_conduction_states_at_300_K_per_cm3": 6.5e+18, "conduction_bottom_at": "Γ", "distance_to_the_next_conduction_band_eV": 0.28, "hole_mass_mₑ": 0.85, "hole_masses_by_direction_mₑ": {"along b": 0.51, "along c": 1.2, "along a": 1.4}, "hole_density_of_states_mass_mₑ": 1.1, "effective_density_of_valence_states_at_300_K_per_cm3": 2.8e+19, "valence_top_at": "Γ", "distance_to_the_next_valence_band_eV": 0.0}, "ground_state": {"method": "r²SCAN+rVV10", "program": "dft", "energy_above_hull_meV_per_atom": 6, "magnetic_order": "none"}, "run_times": {"this_property": ["r²SCAN+rVV10 single point with band energies, 6 runs (18 atoms, 80 k-points): from 34 s (bands at 26 k-points) to 5.6 min (bands at 320 k-points) on 16 vCPUs, summing to 18 min.", "BoltzTraP2, band interpolation and Boltzmann transport (18 atoms, 8 bands, 502 irreducible k-points): 11 s on 4 vCPUs (AMD EPYC).", "Together these used 4.9 vCPU-hours."]}}